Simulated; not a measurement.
{"material": "amorphous Ta₈₉Al₁₁ oxide", "family": "optical oxide films and glasses", "design": {"base": "Ta", "second": "Al", "second_percent": 11, "third": null, "third_percent": 0, "fourth": null, "fourth_percent": 0}, "nominal_atomic_percent": {"Al": 3.24, "O": 70.5, "Ta": 26.25}, "method": "One cell of this glass, which learned potentials quenched from the melt and DFT then relaxed. One cell's values scatter about the glass's. Springs kept the hot anions from pairing. So fast a quench leaves more disorder than a real glass has, and the composition may really crystallise or unmix. VASP then calculated the cells in r²SCAN+rVV10 at one k-point, without spin. A cell counts as relaxed if no force is over 0.15 eV/Å. A learned potential proposes how the ions follow a strain or a field, and directions in which it slides are pinned. That can leave one cell's modulus a fifth too high. The moduli are Voigt's averages, an upper bound. Neighbours are counted within 1.32 times the cation's usual distance to its three nearest anions, and their means are over the cations. The mean bond length averages each kind of bond's median. The formation energy is from the elements' crystals and molecules, whose runs had their own cutoff and k-meshes, with no correction. The electrons' responses are plain r²SCAN's. The spectrum is of independent electrons on a finer mesh, with the empty bands raised by HSE06's shift. Tauc's line is fitted where α is 30,000 to 200,000 per cm, and no gap is given where it ends well below the cells' lowest transitions. The index is at 633 nm, from ε∞ in a finite field, with that spectrum's dispersion.", "check_against_measurements": {"summary": "Against measurements on dense films and bulk glasses of oxides and oxynitrides, this method's mean error, and its root-mean-square error in a change, were: density 1% low and 5% (45 cases); Young's modulus 18% low and 21% (29 cases); index 1% high and 3% (34 cases); dielectric constant κ 3% low and 37% (76 cases); Tauc gap 13% low and 23% (31 cases, and 1 with no value). Over amorphous materials of all sorts, they were 1% high and 2% for 50 bond lengths, and 1% high and 13% for 53 coordination numbers. No formation energy or thermal conductivity was compared.", "properties": {"density": {"bar": "met", "least_change_taken_as_resolved": "12%"}, "Young's modulus": {"bar": "missed, with an error in a change of 21% (23% among films), against a bar of 11% and 64% for predicting no change", "least_change_taken_as_resolved": "26%"}, "refractive index": {"bar": "missed, with an error in a change of 4.1% among films, against a bar of 3.5% and 19% for predicting no change", "least_change_taken_as_resolved": "7%"}, "dielectric constant κ": {"bar": "missed, with an error in a change of 37% (45% among films), against a bar of 15% and 90% for predicting no change", "least_change_taken_as_resolved": "57%"}, "Tauc gap": {"bar": "missed, with an error in a change of 23%, against a bar of 9% and 39% for predicting no change", "least_change_taken_as_resolved": "26%"}, "mean bond length": {"bar": "missed, with an error in a change of 2.7% among films, against a bar of 2% and 22% for predicting no change", "least_change_taken_as_resolved": "4%"}, "mean coordination number": {"bar": "missed, with an error in a change of 13% (15% among films), against a bar of 10% and 69% for predicting no change", "least_change_taken_as_resolved": "17%"}}}, "atoms_in_the_cell": {"Al": 4, "O": 71, "Ta": 26}, "density_g_per_cm3": 7.341, "youngs_modulus_gpa": 99.453, "mean_coordination": 5.433, "mean_bond_length_angstrom": 1.953, "formation_energy_ev_per_atom": -3.045, "bulk_modulus_gpa": 85.546, "shear_modulus_gpa": 38.069, "failures": [], "structure_from_the_learned_potential": {"cubic_cell_side_angstrom": 11.065, "positions_angstrom": {"Al": [[9.546, 9.716, 0.362], [2.431, 5.574, 10.015], [1.433, 4.524, 1.609], [4.865, 4.276, 3.971]], "O": [[8.636, 7.237, 7.714], [10.717, 1.116, 5.964], [4.642, 5.974, 6.923], [7.002, 5.981, 9.738], [6.692, 1.404, 0.039], [1.751, 2.973, 0.857], [4.243, 0.825, 1.548], [2.507, 8.546, 10.857], [4.165, 5.27, 9.966], [5.219, 7.469, 8.83], [10.025, 3.785, 7.836], [10.747, 7.375, 6.085], [3.673, 3.787, 5.235], [5.014, 9.254, 6.588], [1.276, 5.291, 6.132], [8.848, 9.494, 1.973], [2.983, 9.42, 8.47], [6.864, 1.932, 2.406], [9.469, 2.246, 2.397], [4.377, 3.746, 7.863], [6.698, 8.136, 3.021], [8.441, 0.435, 3.924], [6.905, 4.367, 7.71], [1.379, 4.156, 9.676], [3.093, 10.793, 3.949], [3.952, 2.481, 10.582], [6.24, 3.832, 11.048], [4.714, 10.207, 10.236], [0.021, 3.25, 4.374], [10.698, 7.238, 1.309], [8.871, 8.736, 10.131], [2.073, 9.878, 1.85], [0.099, 0.319, 3.38], [4.488, 8.671, 4.287], [2.107, 4.66, 3.227], [8.675, 8.908, 4.931], [4.763, 9.157, 1.543], [6.708, 10.016, 8.574], [5.202, 1.363, 7.896], [2.211, 6.366, 8.503], [8.464, 2.5, 5.26], [0.708, 8.384, 3.244], [6.087, 10.731, 3.871], [2.208, 0.252, 10.569], [1.167, 10.08, 5.646], [9.049, 3.312, 10.809], [8.362, 6.651, 0.567], [0.609, 10.939, 8.378], [0.202, 9.378, 0.047], [10.751, 4.657, 1.835], [1.962, 2.268, 5.852], [1.82, 5.974, 0.57], [6.295, 3.478, 4.609], [6.821, 7.234, 5.79], [0.132, 2.04, 9.846], [7.017, 0.442, 6.089], [4.864, 6.11, 4.103], [8.807, 5.193, 5.917], [3.287, 0.253, 6.506], [9.32, 6.573, 3.817], [5.347, 6.342, 1.3], [10.106, 5.747, 9.764], [0.539, 8.241, 8.41], [2.42, 1.921, 8.203], [9.229, 0.391, 0.235], [4.729, 3.616, 2.318], [2.935, 7.385, 2.365], [4.926, 1.452, 5.15], [2.848, 7.664, 6.057], [8.186, 2.011, 8.081], [7.836, 4.818, 2.102]], "Ta": [[9.496, 5.969, 2.088], [6.898, 0.682, 7.87], [3.818, 2.334, 6.821], [2.067, 2.159, 10.238], [1.325, 10.038, 3.74], [4.5, 10.564, 5.118], [1.249, 0.577, 6.769], [5.225, 2.405, 0.933], [6.81, 5.44, 0.663], [7.779, 9.604, 3.473], [3.603, 10.386, 0.69], [8.379, 3.643, 6.86], [1.394, 7.955, 1.34], [8.952, 7.117, 5.721], [6.786, 1.666, 4.334], [1.325, 9.517, 9.474], [1.69, 3.989, 4.907], [1.418, 7.063, 6.995], [5.005, 7.328, 5.691], [10.516, 3.774, 9.626], [10.007, 1.666, 4.138], [8.38, 1.881, 0.837], [5.347, 5.353, 8.546], [4.887, 9.226, 8.611], [4.786, 7.632, 2.606], [8.712, 6.999, 9.543]]}}, "structure_relaxed_by_dft": {"cubic_cell_side_angstrom": 11.04, "positions_angstrom": {"Al": [[9.509, 9.748, 0.326], [2.463, 5.53, 9.997], [1.413, 4.467, 1.64], [4.888, 4.287, 4.093]], "O": [[8.635, 7.268, 7.66], [10.645, 1.059, 5.889], [4.631, 5.661, 6.692], [6.882, 6.139, 9.691], [6.613, 1.389, 0.071], [1.684, 2.894, 0.922], [4.231, 0.827, 1.531], [2.491, 8.486, 10.832], [4.204, 5.353, 9.87], [5.168, 7.44, 8.214], [10.068, 3.719, 7.727], [10.726, 7.407, 6.063], [3.645, 3.679, 5.258], [5.045, 9.416, 6.589], [1.273, 5.326, 6.107], [8.835, 9.482, 1.927], [3.034, 9.527, 8.488], [6.836, 1.994, 2.419], [9.434, 2.266, 2.332], [4.555, 3.551, 7.904], [6.694, 8.095, 3.001], [8.412, 0.447, 3.863], [7.034, 4.513, 7.713], [1.411, 4.11, 9.67], [3.059, 10.689, 3.882], [3.902, 2.588, 10.618], [6.237, 3.832, 11.036], [4.825, 9.9, 10.364], [0.032, 3.227, 4.34], [10.682, 7.218, 1.221], [8.847, 8.748, 10.084], [2.022, 9.793, 1.827], [0.094, 0.297, 3.306], [4.545, 8.6, 4.418], [2.114, 4.642, 3.237], [8.667, 8.946, 4.898], [4.666, 9.157, 1.806], [6.761, 9.96, 8.584], [5.107, 1.091, 7.879], [2.144, 6.317, 8.501], [8.495, 2.497, 5.182], [0.659, 8.292, 3.233], [6.07, 10.717, 3.843], [2.283, 0.215, 10.557], [1.116, 10.008, 5.619], [9.009, 3.344, 10.713], [8.352, 6.637, 0.509], [0.566, 10.925, 8.369], [0.182, 9.449, 0.02], [10.715, 4.654, 1.848], [1.868, 2.303, 5.959], [1.855, 5.897, 0.59], [6.322, 3.486, 4.749], [6.826, 7.271, 5.814], [0.114, 2.023, 9.836], [7.074, 0.479, 6.074], [4.877, 6.097, 4.195], [8.839, 5.211, 5.84], [3.189, 0.251, 6.401], [9.285, 6.628, 3.766], [5.279, 6.373, 1.294], [10.062, 5.721, 9.656], [0.567, 8.26, 8.41], [2.441, 1.866, 8.241], [9.162, 0.438, 0.175], [4.732, 3.622, 2.425], [2.906, 7.307, 2.45], [4.931, 1.435, 5.163], [2.899, 7.705, 6.181], [8.06, 2.107, 8.052], [7.774, 4.876, 2.066]], "Ta": [[9.451, 5.97, 2.058], [6.895, 0.662, 7.863], [3.779, 2.249, 6.818], [2.04, 2.128, 10.26], [1.273, 9.955, 3.712], [4.474, 10.538, 5.053], [1.191, 0.552, 6.737], [5.18, 2.444, 0.986], [6.741, 5.496, 0.599], [7.751, 9.588, 3.423], [3.628, 10.288, 0.763], [8.403, 3.662, 6.772], [1.418, 7.862, 1.353], [8.923, 7.152, 5.68], [6.791, 1.67, 4.338], [1.329, 9.552, 9.497], [1.679, 3.989, 4.918], [1.395, 7.084, 7.007], [5.001, 7.385, 5.959], [10.5, 3.773, 9.549], [10.001, 1.657, 4.059], [8.322, 1.928, 0.791], [5.345, 5.275, 8.387], [4.909, 9.266, 8.584], [4.772, 7.507, 2.756], [8.675, 7.017, 9.491]]}}, "run_times": ["melt and quench on the learned potential PET-MAD-S 1.6 (with VASP's single points, to correct its pressure), 6 runs (101 to 102 atoms): 6,941 to 7,999 s each on 4 vCPUs (AMD EPYC).", "r²SCAN+rVV10 relaxation in VASP, 6 runs (101 to 102 atoms): 764 to 1,691 s each on 16 vCPUs (AMD EPYC, Intel Xeon).", "r²SCAN response to a field in VASP, 4 runs (101 to 102 atoms): 1,306 to 3,380 s each on 16 vCPUs (AMD EPYC, Intel Xeon).", "r²SCAN+rVV10 force constants in VASP, 4 runs (101 to 102 atoms): 680 to 914 s each on 16 vCPUs (AMD EPYC, Intel Xeon).", "r²SCAN+rVV10 elastic constants in VASP, 6 runs (101 to 102 atoms): 897 to 1,923 s each on 16 vCPUs (AMD EPYC, Intel Xeon).", "HSE06 levels in VASP, 4 runs (101 to 102 atoms): 359 to 439 s each on 16 vCPUs (AMD EPYC, Intel Xeon).", "r²SCAN optical spectrum in VASP, 4 runs (101 to 102 atoms): 506 to 879 s each on 16 vCPUs (AMD EPYC, Intel Xeon)."]}